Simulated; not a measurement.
{"formula": "Li2ScSbSe4", "space_group": "P2/m", "property": "band gap", "method": {"name": "HSE06, without phonons or spin–orbit coupling, but for the values that name the coupling", "program": "dft", "known_error": "In our tests on 150 semiconductors to which it gave 1 to 4 eV, HSE06 missed the measured gap by 0.3 eV on average, and was up to about 1 eV too narrow in ionic ones."}, "notes": ["The change that spin–orbit coupling makes to the gap is from HSE06 made self-consistent with it.", "In our tests on 16 gaps under 4 eV, HSE06 with the coupling was 0.2 eV narrower than measured on average, and it can be 1 eV narrower in an ionic crystal.", "Coordinates of k are in the reciprocal axes of the conventional cell."], "structure": {"cell": {"a": 6.847, "b": 3.946, "c": 6.925, "beta": 109.7}, "sites": [["Li", "1a", 0, 0, 0], ["Li", "1f", 0, 0.5, 0.5], ["Sc", "1e", 0.5, 0.5, 0], ["Sb", "1g", 0.5, 0, 0.5], ["Se", "2m", 0.2582, 0, 0.761], ["Se", "2n", 0.2493, 0.5, 0.2355]], "relaxed_in": "r²SCAN", "starting_structure": "a calculated one from the Alexandria database"}, "values": {"band_gap_eV": 1.7, "gap_type": "indirect", "valence_top_at": "zone-boundary point k = (0, 0.5, 0)", "conduction_bottom_at": "zone-boundary point k = (0.5, 0, 0)", "least_direct_gap_eV": 2.0, "least_direct_gap_at": "zone-boundary point k = (0, 0, 0.5)", "band_gap_with_spin_orbit_eV": 1.64, "least_direct_gap_with_spin_orbit_eV": 1.91}, "ground_state": {"method": "r²SCAN", "program": "dft", "energy_above_hull_meV_per_atom": 18, "band_gap_eV": 1.27, "band_gap_with_spin_orbit_eV": 1.26, "magnetic_order": "none"}, "run_times": {"this_property": ["HSE06 single point with band energies, 2 runs (8 atoms): 8 s (30 k-points, bands at 3 k-points) and 13 s (96 k-points, bands at 7 k-points) on 16 vCPUs (AMD EPYC).", "HSE06+SOC single point with band energies (8 atoms, 30 k-points, bands at 3 k-points): 45 s on 16 vCPUs (AMD EPYC).", "Together these used 18 vCPU-minutes."]}}